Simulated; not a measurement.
{"formula": "CsAuSnSe3", "space_group": "C2/m", "property": "orbital make-up of the electronic states", "method": {"name": "r²SCAN+rVV10, with Löwdin's projections of the states", "program": "our DFT code", "known_error": "In our tests on 61 crystals, our DFT code and VASP agreed within 0.05 eV on a centre and 1 point on a share nine times in ten, but another choice of orbitals often changes a share by 10 to 60% of itself, and typically moves a centre by 0.1 eV, or by 0.3 for an early metal's d and 0.7 for a metal's p."}, "notes": ["Our DFT code projects the states on free atoms' orbitals, made orthogonal by Löwdin's method, and our own script averages over energy, so counts and shares are approximate.", "A shell's centre is the mean energy of the middle 80% of its filled states, over all its element's atoms, and its marks are the means around their 10% and 90% points. Its count includes its share of the bonds, so a formally empty shell has one too.", "Energies are from the valence-band top, and states are counted down to −12 eV, or −17 for Cs 5p, Sn 5s, Sn 5p and Se 4p. A shell may have gaps between its marks, so its centre is a mean and needn't be a level. Weight in a distant band can pull a mark far out, and the centre too.", "The shares of the highest filled and the lowest empty state are means over any states that are degenerate with them. Those within 0.3 eV can differ, since a flatter band nearby can outweigh that state.", "The rest of the states lies in shells that aren't named, such as most elements' outer s, or in no orbital, as between the atoms. Most metals' empty p shells aren't projected on, so their neighbours' counts and shares take in part of that weight.", "The empty d shell of Cs isn't projected on, so the other atoms' shares take in part of that weight.", "These states are calculated without spin–orbit coupling, which would split Au 5d, Cs 5p, Se 4p and Sn 5p.", "The remaining notes are on the crystal's structure and ground state.", "The gap in r²SCAN+rVV10 is typically 20 to 30% too narrow, by our tests."], "values": {"filled_shells": {"Cs 5p": {"electrons_per_atom": 6.0, "centre_eV": -8.09, "lower_mark_eV": -8.2, "upper_mark_eV": -8.0}, "Au 5d": {"electrons_per_atom": 9.6, "centre_eV": -2.96, "lower_mark_eV": -4.4, "upper_mark_eV": -1.5}, "Sn 5s": {"electrons_per_atom": 1.3, "centre_eV": -7.87, "lower_mark_eV": -13.5, "upper_mark_eV": -5.2}, "Sn 5p": {"electrons_per_atom": 2.1, "centre_eV": null, "lower_mark_eV": null, "upper_mark_eV": -1.8}, "Se 4p": {"electrons_per_atom": 4.6, "centre_eV": -2.15, "lower_mark_eV": -5.1, "upper_mark_eV": -0.5}}, "shares_within_0.3_eV_of_the_valence_band_top_percent": {"Se 4p": 81, "Au 5d": 14, "Sn 5p": 1, "the rest": 4}, "shares_within_0.3_eV_of_the_conduction_band_bottom_percent": {"Se 4p": 50, "Sn 5s": 31, "Sn 5p": 5, "Au 5d": 1, "the rest": 12}, "shares_of_the_highest_filled_state_percent": {"Se 4p": 81, "Au 5d": 13, "Sn 5p": 1, "the rest": 5}, "shares_of_the_lowest_empty_state_percent": {"Se 4p": 51, "Sn 5s": 32, "Sn 5p": 2, "Au 5d": 1, "the rest": 14}}, "structure": {"cell": {"a": 14.27, "b": 7.828, "c": 7.651, "beta": 111.13}, "sites": [["Cs", "4i", 0.1538, 0, 0.7642], ["Au", "4g", 0, 0.2109, 0], ["Sn", "4i", 0.4199, 0, 0.623], ["Se", "4i", 0.3866, 0, 0.2665], ["Se", "8j", 0.1419, 0.2215, 0.2926]], "relaxed_in": "r²SCAN+rVV10", "starting_structure": "a calculated one from the Alexandria database"}, "ground_state": {"method": "r²SCAN+rVV10", "program": "our DFT code", "energy_above_hull_meV_per_atom": 18, "magnetic_order": "none"}, "notes_on_the_results": {"notes": ["Part of Sn 5p lies far down, among the s bands, which pull its lower mark down to −12.7 eV, and can pull its centre too, which comes out at −5.05 eV, so neither is given as a value.", "The highest energy at which Cs 5p holds most of the states is −7.96 eV, and the next band begins 0.55 eV above that."]}, "run_times": {"this_property": ["Our DFT code, r²SCAN+rVV10 single point with density of states (12 atoms, 4×4×4 k-mesh, 648-point k-mesh for the density of states): 35 s on 16 vCPUs (AMD EPYC)."]}}